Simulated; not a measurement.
{"formula": "TmOI", "space_group": "P4/nmm", "property": "point defect", "of": {"defect": "interstitial H"}, "method": {"name": "r²SCAN+rVV10 supercell at one k-point, searched from several starting structures in PBEsol, corrected for its size, and set against HSE06's band edges", "program": "VASP 6.6.1, with our DFT code for the band edges and the permittivity, and pydefect 0.10.1 for the correction", "known_error": "Hydrogen's levels were 0.07 eV from measured ones on average in eight semiconductors, though in wide gaps it came out deep where a shallow state is also seen; formation energies were 0.5 eV off for Schottky and Frenkel pairs, nearly all in halides, and a like calculation of neutral oxygen vacancies was 0.8 eV off."}, "notes": ["Charges from +1 to −1 were calculated, in a supercell of 48 atoms whose images lie 10.9 Å apart. There, at one mean-value k-point, away from Γ, VASP relaxed nine defect structures with PBEsol, and then, with r²SCAN+rVV10, the best at each charge that the defect held. A relaxation stops, often at its first step in the second functional, once it is predicted to gain under 4 meV more in the first or 8 meV in the second, and that gain is counted. One that runs out of steps may have up to 50 meV left. The size correction (after Kumagai and Oba) uses a static permittivity of 5.8 to 15.6 by axis.", "The competing phases have Tm only as trivalent, so a real phase with another valence could raise the defect's least cost.", "H₂ is taken as no richer than at 1000 K and 1 bar, and all else is at 0 K. Steam and hydrogen's other gaseous compounds are counted only as solids at 0 K, so in a crystal that hydrogen reduces easily the true formation energy is higher.", "Only its likeliest places were calculated, so a lower one may have been missed. Only the nearest neighbours are listed, so longer bonds may be left out. HSE06 often makes so wide a gap too narrow, by a few tenths of an eV or, in the widest, by over 2 eV, so levels may lie further from one edge or both than is given, and one just inside the true gap may be missed. The edges' error also passes into the formation energies of charged states, and of those with a shallow or localised carrier.", "The remaining notes are on the crystal's structure and ground state.", "Tm is calculated as trivalent, with its 4f electrons held in the core, so their moment and levels are left out. Its PAW file is pslibrary's, regenerated with an added f projector that was set by agreement with VASP.", "Tm's empty 4f level may really lie below the conduction band, and narrow the gap.", "The gap in r²SCAN+rVV10 is usually too narrow, unless a real 4f level lies inside it.", "With spin–orbit coupling a gap in r²SCAN+rVV10 is usually too narrow, so it needn't be nearer the real one than the gap without.", "The ground state's values with spin–orbit coupling are our DFT code's without it, plus the changes that VASP finds in r²SCAN, since our DFT code can't add it with our PAW files that hold 4f electrons in the core."], "caution": "The crystal's structure or ground state is in some doubt; see the notes after the results.", "values": {"host_band_gap_eV": 4.27, "stable_charges": [1, -1], "transition_levels": [{"charges": "+1/-1", "above_valence_band_eV": 2.12, "below_conduction_band_eV": 2.15}], "formation_energy_with_fermi_level_at_valence_band_top_eV": {"+1": 0.47, "0": 2.74, "-1": 4.71}, "formation_energy_with_fermi_level_in_mid_gap_eV": 2.58, "growth_for_these_energies": {"favours_the_defect": "most", "chemical_potentials_from_elements_at_0_K_eV": {"H": -0.71}, "in_equilibrium_with": ["H₂ gas at 1000 K and 1 bar"]}, "capture_of_a_carrier": {"charge_before": 0, "captures": "hole", "zero_phonon_line_eV": 2.27, "relaxation_energy_eV": 2.4, "mean_phonon_energy_meV": null, "huang_rhys_factor": null, "classical_barrier_to_nonradiative_capture_eV": null, "emission_peak_if_radiative_eV": null, "emission_width_at_300_K_eV": null}}, "structure": {"origin_choice": 2, "cell": {"a": 3.85, "c": 9.156}, "sites": [["Tm", "2c", 0.25, 0.25, 0.1155], ["O", "2a", 0.75, 0.25, 0], ["I", "2c", 0.25, 0.25, 0.6786]], "relaxed_in": "r²SCAN+rVV10", "starting_structure": "a measured one from the Crystallography Open Database"}, "ground_state": {"method": "r²SCAN+rVV10", "program": "our DFT code", "energy_above_hull_meV_per_atom": 0, "magnetic_order_without_4f_moments": "none"}, "notes_on_the_results": {"notes": ["Aligned by the mean electrostatic potential, HSE06's valence-band top lies 0.34 eV below r²SCAN+rVV10's, and its conduction-band bottom 0.23 eV above r²SCAN+rVV10's, whose gap is 3.70 eV with the supercell's settings. These values leave out spin–orbit coupling, which narrows the ground state's gap by 0.22 eV. The 4f electrons of Tm are held in the core, so any band edge, level or trapping that they would bring is left out. Unless it is said below, a deep level stays put while those edges move, so its depth changes by that edge's shift.", "The level (+1/−1) takes more than one electron at once (negative U), and there the charge 0 lies 0.15 eV higher.", "At a charge of +1, it has 1 O at 1.03 Å. At a charge of −1, it has 1 Tm at 1.95 Å.", "At a charge of 0 the defect can capture a hole from the valence-band top, which frees 2.27 eV. The atoms then rearrange, by 6.0 amu^½ Å in mass-weighted distance, and give 2.40 eV to phonons, which is more than that, so it gives off no light. Of that relaxation, 0.17 eV is the correction for the cell's size, mostly for the ions' polarisation beyond it. The motion and its forces are only those within the cell. An atom moves by 1.5 Å or more, so that distance is too long if a like site lies nearer. By the forces that set off that motion, the phonons' mean energy is 17 meV, and so the Huang–Rhys factor is 137. The two states' parabolas cross 0.00 eV up, which is the classical barrier to capture without light. Any error in HSE06's gap passes into these energies. This capture is at the level (+1/0), 2.27 eV above the valence-band top and 2.00 eV below the conduction-band bottom. That isn't among the levels above, since the state at a charge of 0 misses being stable by 0.15 eV where it comes nearest. In that state, with one unpaired electron and 50% of the atoms' spin on one H, it has 1 Tm at 2.27 Å. One pair of parabolas doesn't describe so long a move, so the phonons' energy, the Huang–Rhys factor and the barrier can't be trusted. The hole is taken from its band's edge, though by this method it first traps itself in this crystal, by perhaps 0.25 eV, which would lower the zero-phonon line by as much. In our tests in GaN, this method's emission peaks were 0.15 to 0.9 eV too low.", "The remaining notes are on the crystal's structure and ground state.", "Learned potentials relaxed some other structures of this formula and put them higher, and DFT didn't calculate them, so one may still be lower.", "The ground state's band edges weren't searched for again with spin–orbit coupling, so its gap with that may be too wide."]}, "run_times": {"this_property": ["Our DFT code, r²SCAN single point, 2 runs (6 atoms): 8 s (294 k-points) and 10 s (72 k-points) on 4 vCPUs (Intel Xeon).", "Our DFT code, r²SCAN single point with band energies, 3 runs (6 atoms): from 6 s (72 k-points, bands at 13 k-points) to 8 s (72 k-points, bands at 65 k-points) on 4 vCPUs (Intel Xeon), summing to 20 s.", "Our DFT code, HSE06 single point with band energies (6 atoms, 36 k-points, bands at 1 k-point): 10 s on 16 vCPUs (AMD EPYC).", "Our DFT code, r²SCAN DFPT Γ-point phonons, permittivity and Born charges with their ground state (6 atoms, 72 k-points, 480-point k-mesh for the field's response in a reduced basis, 1,536-point k-mesh for the sum of the electric susceptibility): 11 min on 4 vCPUs (Intel Xeon).", "pydefect, finite-size charge corrections, 11 runs: 1 to 3 s each on 4 vCPUs (AMD EPYC), summing to 19 s.", "Its runs, timed or not, include those on the perfect crystal, and any on an element, but not those behind its hull of competing phases."]}}